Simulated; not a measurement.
{"formula": "FePt3", "space_group": "Pm-3m", "property": "a calculation that gave no result", "of": "relaxed structure and ground state", "method": {"name": "vdW-DF2", "program": "VASP 6.6.1", "in_general": "The crystal is relaxed with density functional theory in VASP, a plane-wave PAW code, using vdW-DF2, a nonlocal van der Waals functional, with spin. DFT starts from a learned potential's guess (PET-MAD or PET-OMat) where that lies near the starting structure, and from the starting structure too where the guess goes far. A few collinear magnetic orders are tried wherever a moment survives, and the relaxation keeps the starting symmetry unless such an order lowers it. All this is at 0 K, for perfectly ordered crystals, without zero-point energy, spin–orbit coupling or a Hubbard U. VASP gives the energies, forces and stresses, and our own optimiser moves the atoms and the cell, with the stress corrected for the finite cutoff."}, "notes": ["Its times may leave out other runs that it had begun."], "structure": {"relaxed_in": null, "starting_structure": "a measured one from the Crystallography Open Database", "before_relaxation": {"space_group": "Pm-3m", "cell": {"a": 3.864}, "sites": [["Fe", "1a", 0, 0, 0], ["Pt", "3c", 0, 0.5, 0.5]]}}, "notes_on_the_results": {"notes": ["The electrons settled in another state when the bands were calculated."]}, "run_times": {"this_calculation": ["VASP, vdW-DF2 single point, 22 runs: from 20 s (4 atoms, 500 k-points, light settings) to 28 min (8 atoms, 1,024 k-points, spin-polarised) on 16 vCPUs, summing to 2.1 h.", "The learned potential PET-OMat, finite-difference Hessian to precondition DFT's relaxation, 7 runs: from 9 s to 15 s (both of those: 8 atoms) on 4 vCPUs (AMD EPYC), summing to 87 s.", "VASP, vdW-DF2 relaxation, 7 runs (spin-polarised): from 3.4 min (4 atoms, 500 k-points, 3 steps) to 78 min (8 atoms, 1,024 k-points, 5 steps) on 16 vCPUs, summing to 2.3 h.", "VASP, vdW-DF2 single point with band energies, 3 runs (8 atoms, 1,024 k-points, bands at 108 k-points, spin-polarised): 8.3 to 9.0 min each on 16 vCPUs (Intel Xeon), summing to 26 min.", "Together these used 77 vCPU-hours."]}}